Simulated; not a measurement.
{"formula": "Ti2ON", "space_group": "P4/mmm", "property": "thermal expansion", "method": {"name": "harmonic phonons by finite displacements in r²SCAN", "program": "Our DFT code for the forces and phonopy 4.13 for the interpolation, with our own scripts for the force constants and sums", "known_error": "In our tests of r²SCAN, 11 of 136 crystals with a measured structure had an imaginary mode, and in 7 crystals whose lowest mode was at 20i to 73i cm⁻¹, VASP's lay within 9 cm⁻¹ of it."}, "notes": ["Its magnetic state has less symmetry than its space group, as has any distortion that comes with it, which can split modes, and where it makes two kinds of one named point, the softer is listed.", "The electrons are smeared by 0.15 eV, which weakens any anomaly that comes from the Fermi surface.", "The k-points can move a metal's low modes far: in our tests a denser mesh raised one by half in one metal, and made a large imaginary one real in another.", "The spectrum is that of this magnetic state, and weak moments that the real metal lacks could hide an instability."], "caution": "Some of these results are doubtful; see the notes after them.", "values": {"mean_linear_expansion_at_300_K_1e-6_per_K": null}, "structure": {"cell": {"a": 3, "c": 4.247}, "sites": [["Ti", "1a", 0, 0, 0], ["Ti", "1d", 0.5, 0.5, 0.5], ["O", "1b", 0, 0, 0.5], ["N", "1c", 0.5, 0.5, 0]], "relaxed_in": "r²SCAN", "starting_structure": "an ordered model of a disordered alloy, made by putting other elements into a structure from the Materials Project or the Crystallography Open Database and relaxing it with the learned potential PET-OMat"}, "ground_state": {"method": "r²SCAN", "program": "our DFT code", "energy_above_hull_meV_per_atom": 130, "magnetic_order": "antiferromagnetic", "kind_of_order_is_decided_in_this_method": false}, "notes_on_the_results": {"notes": ["No expansion was calculated, since the quasi-harmonic approximation needs every phonon to be real.", "The imaginary modes weren't calculated again with more k-points, although too few can make one where the bands are steep.", "There are imaginary modes at 2 of the 9 wavevectors that were calculated. The lowest calculated mode is 173i cm⁻¹ at M. It has 76% of its kinetic energy on Ti and 23% on O, and moves the atoms mostly perpendicular to c. So in r²SCAN the crystal would distort at 0 K, but that functional can invent such a mode in a magnetic metal. In our test it gave a stable ferromagnet (hcp Co) a mode of about 250i cm⁻¹ in two codes, where PBEsol has a real one at 266 cm⁻¹.", "The remaining notes are on the crystal's structure and ground state.", "The magnetic order is undecided, since the lowest states are too close to rank with confidence. Only some starts reach its moments, and DFT often gives such a metal moments that the real one lacks, so this one's may not be real."]}, "run_times": {"this_property": ["Our DFT code, r²SCAN single point, 33 runs (spin-polarised): from 50 s (8 atoms, 1,960 k-points) to 8.6 min (32 atoms, 490 k-points) on 16 vCPUs, summing to 94 min.", "phonopy, phonon spectrum and thermal properties from given force constants (4 atoms): 3 s on 4 vCPUs (AMD EPYC).", "phonopy, phonon density of states from given force constants (4 atoms): 2 s on 4 vCPUs (AMD EPYC).", "Together these used 25 vCPU-hours."]}}